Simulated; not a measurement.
{"formula": "TlGeClF2", "space_group": "P2_1/m", "property": "refractive index and optical absorption", "method": {"name": "r²SCAN+rVV10 by independent particles, moved to HSE06's gap, without excitons, local fields, phonons or spin–orbit coupling", "program": "dft", "known_error": "In our tests on 54 crystals with direct gaps over 1.2 eV, it missed the refractive index measured below the gap by 3% on average, while Abbe numbers were about a quarter too high, and absorption near the edge was often only half the measured."}, "notes": ["Local fields would lower the index and the absorption most for light polarised perpendicular to its chains.", "The onsets share the error of HSE06's gap. In our tests on ten halides of Tl or Pb, HSE06 without spin–orbit coupling missed the measured gap by 0.3 eV on average, either way.", "In our tests on five halides of Tl or Pb, HSE06's gap with the coupling was 0.4 to 1.0 eV narrower than the measured one.", "Coordinates of k are in the reciprocal axes of the conventional cell.", "The remaining notes are on the crystal's structure and ground state.", "Without spin–orbit coupling, the gap in r²SCAN+rVV10 of a halide of Tl or Pb is typically about 10% too narrow.", "With spin–orbit coupling a gap in r²SCAN+rVV10 is usually too narrow, so it needn't be nearer the real one than the gap without."], "caution": "Some of these results are doubtful; see the notes after them.", "values": {"refractive_index_at_long_wavelengths": 1.93, "electronic_permittivity": 3.71, "refractive_index_at_589_nm": 1.99, "refractive_index_at_589_nm_by_polarisation": {"nearly perpendicular to the ab plane": 1.89, "along b": 1.94, "at 7° from a": 2.13}, "birefringence_at_long_wavelengths": 0.203, "birefringence_at_589_nm": 0.244, "abbe_number": 21, "onset_of_direct_absorption_at_1_per_μm_eV": 4.46, "onset_above_band_gap_eV": 0.14, "onset_of_direct_absorption_at_10_per_μm_eV": 4.57, "direct_absorption_at_589_nm_per_μm": 0, "efficiency_of_an_ideal_solar_cell_0.5_μm_thick_by_direct_absorption_percent": 0.0}, "structure": {"cell": {"a": 5.458, "b": 5.954, "c": 7.191, "beta": 111.51}, "sites": [["Tl", "2e", 0.1924, 0.25, 0.3351], ["Ge", "2e", 0.3516, 0.25, 0.885], ["Cl", "2e", 0.773, 0.25, 0.8439], ["F", "4f", 0.2304, 0.0297, 0.6953]], "relaxed_in": "r²SCAN+rVV10", "starting_structure": "a calculated one, made by putting other elements into a structure from the Materials Project or the Crystallography Open Database and relaxing it with the learned potential PET-OMat"}, "ground_state": {"method": "r²SCAN+rVV10", "program": "dft", "energy_above_hull_meV_per_atom": 57, "magnetic_order": "none"}, "notes_on_the_results": {"notes": ["Every transition is moved up by 0.62 eV, which makes the least direct gap 4.46 eV, as in HSE06. The band gap in HSE06 is 4.32 eV, and without phonons nothing is absorbed between the two.", "The transition across r²SCAN+rVV10's least direct gap, at a point near k = (0.41, 0.02, 0.04), is allowed: its Kane energy 2|p|²/m is 2.04 eV, as a mean over polarisations. Another strong transition lies only 0.11 eV higher, and isn't counted.", "The polarisations' onsets lie close together: their spread, from where one reaches 1 per μm to where all do, is 0.06 eV.", "Up to 11 eV, the mean ε₂, smoothed by 0.1 eV, has peaks of 4.0 at 5.0 eV and 5.3 at 7.4 eV.", "Spin–orbit coupling, which is left out, narrows the least direct gap by 0.16 eV, and may move the onsets by as much."]}, "run_times": {"this_property": ["HSE06 single point with band energies (10 atoms, 24 k-points, bands at 7 k-points): 22 s on 16 vCPUs (Intel Xeon).", "r²SCAN+rVV10 single point with independent-particle optics (10 atoms, 80 k-points, 90 bands, k·p interpolation between the k-points): 80 s on 4 vCPUs (Intel Xeon).", "r²SCAN+rVV10 single point with independent-particle optics (10 atoms, 80 k-points, 1 k-point for the optics, 22 empty bands): 46 s on 4 vCPUs (Intel Xeon).", "Together these used 14 vCPU-minutes."]}}